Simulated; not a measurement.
{"material": "In(101) on MgTiO₃(0001) (ilmenite structure)", "family": "metal films on oxides and halides", "design": {"metal": "In(101)", "substrate": "MgTiO3(0001)"}, "interface": "In(101) on MgTiO₃(0001) (ilmenite structure)", "metal_structure": "body-centred tetragonal", "model": "A clean film on a clean face, at 0 K. It is strained to a common cell with at least six of its atoms to a layer, and never to a smaller one or a multiple of that, even where the two lattices match, so it usually meets the face at many different sites. The work of adhesion is the work to part them, or twice the metal's surface energy if that is less. The contact angle follows from it by the Young–Dupré equation.", "method": "r²SCAN+rVV10 with PAW at 450 eV, in the DFT code. The learned potential PET-MAD searched for the face's reconstruction and the film's placing, and DFT relaxed the lowest that it found, with the ceramic's lower half held and the film's outer layers rigid. There is no dipole correction. Each material's crystal and surface energy, and an insulator's band edges, were calculated once beforehand, and aren't among this design's timed runs.", "check_against_measurements": {"summary": "The work of adhesion was compared with published wetting, mostly read at second hand (Harding 1970, Ogino 1973, Li 1992, Gladkikh 2015, and others). Nearly all is of liquid drops, whose works were divided by 0.78, the median ratio of the liquids' measured tensions to the calculated surface energies. On 46 pairs, changes were 0.73 J/m² off, against 0.84 for predicting none, but changes of substrate alone were no better than predicting none, and Fe, Co and Ni on silica came out about 1 J/m² too low. So the least change is supported only for a change of metal. A single contact angle, fitted to all pairs, does better, at 0.60. Pairs that reacted in the laboratory were left out, though some are allowed here, such as Ti on MgO. The angle was not scored, and the height and the barrier are unchecked. Three pairs that were found later, on Y₂O₃ and BaTiO₃, were missed by 0.4 to 0.6 J/m², and leave those figures nearly as they are. Only 16 of the listed crystals were compared, so the rest are unchecked, as are films of Sb, Bi and compounds.", "properties": {"work of adhesion": {"bar": "missed, with an error in a change of 0.73 J/m² where at most 0.45 was allowed, and 73% of signs right where 80% were needed", "least_change_taken_as_resolved": "0.8 J/m²"}}, "failed": {"a work of adhesion's change between two substrates": "an error in a change of 0.68 J/m², against a bar of 0.45 and 0.60 for predicting no change"}}, "warnings": ["There is no Hubbard U, and no spin unless the metal is a magnet, so electrons that pass to the oxide's cations are poorly described."], "caution": "Some of these results are doubtful; see the notes after them.", "work_of_adhesion_J_per_m2": 0.65, "work_to_part_J_per_m2": 0.65, "work_to_part_before_sides_relax_J_per_m2": 0.91, "work_to_part_by_PET_MAD_J_per_m2": 0.36, "given_back_as_sides_relax_J_per_m2": {"film": 0.09, "ceramic": 0.17}, "contact_angle_degrees": 75, "metal_surface_energy_J_per_m2": 0.52, "ceramic_surface_energy_mean_of_both_faces_J_per_m2": 1.4, "first_layer_above_highest_ceramic_atom_angstrom": 2.5, "first_layer_to_nearest_ceramic_atom": {"In–Mg": {"least_angstrom": 3.02, "mean_angstrom": 3.22, "film_atoms": 7, "film_atoms_near_the_least": 5, "near_means_within_angstrom": 0.35}, "In–O": {"least_angstrom": 2.4, "mean_angstrom": 3.26, "film_atoms": 7, "film_atoms_near_the_least": 1, "near_means_within_angstrom": 0.35}, "In–Ti": {"least_angstrom": 3.29, "mean_angstrom": 4.26, "film_atoms": 7, "film_atoms_near_the_least": 1, "near_means_within_angstrom": 0.35}}, "in_the_top_angstrom_of_a_cell_of_the_bare_face": "1 Mg and 3 O", "area_angstrom2": 66.1, "film_principal_strains": [0.0227, -0.0282], "angle_as_laid_between_film_shortest_in_plane_bond_and_face_shortest_repeat_degrees": 10.9, "k_mesh": [4, 4, 1], "electron_barrier_with_HSE06_edges_eV": 1.78, "ceramic_HSE06_gap_on_its_mesh_eV": 5.34, "barrier_range_over_the_middle_atoms_eV": 0.15, "barrier_definition": "The bulk's HSE06 conduction edge, lined up on the electrostatic potential at the slab's middle atoms, less the slab's r²SCAN+rVV10 Fermi level. The range is the span of those atoms' line-ups. That span is between single sites of a thin, relaxed slab, and isn't the mean's error. In 173 test designs the innermost atoms alone moved the mean by at most about 0.25 eV.", "bulk_HSE06_and_r2SCAN_edges_seconds_on_16_CPUs": 20, "crystals": ["MgTiO₃ is indexed in R-3, with a = 5.043 Å, c = 13.833 Å, as DFT relaxed it. It started from the Crystallography Open Database's entry 9003758, which PET-MAD relaxed first."], "structure_relaxed_by_PET_MAD": {"cell_angstrom": [[-7.565, 4.368, 0.0], [-7.565, -4.368, 0.0], [0.0, 0.0, 29.533]], "elements": ["Mg", "Mg", "Mg", "O", "O", "O", "O", "O", "O", "O", "O", "O", "Ti", "Ti", "Ti", "Ti", "Ti", "Ti", "O", "O", "O", "O", "O", "O", "O", "O", "O", "Mg", "Mg", "Mg", "Mg", "Mg", "Mg", "O", "O", "O", "O", "O", "O", "O", "O", "O", "Ti", "Ti", "Ti", "Ti", "Ti", "Ti", "O", "O", "O", "O", "O", "O", "O", "O", "O", "Mg", "Mg", "Mg", "In", "In", "In", "In", "In", "In", "In", "In", "In", "In", "In", "In", "In", "In", "In", "In", "In", "In", "In", "In", "In", "In", "In", "In", "In", "In", "In", "In"], "positions_angstrom": [[-7.568, 1.453, 5.5], [-2.524, 1.453, 5.5], [-12.611, 1.453, 5.5], [-6.596, 3.042, 5.79], [-9.117, -1.325, 5.79], [-4.074, -1.325, 5.79], [-4.386, 1.501, 5.789], [-6.908, -2.867, 5.789], [-9.43, 1.501, 5.789], [-11.72, -0.183, 5.789], [-6.676, -0.183, 5.789], [-1.633, -0.183, 5.789], [-10.088, -0.002, 6.62], [-5.045, -0.002, 6.62], [-7.567, 4.366, 6.62], [-5.045, 2.91, 7.114], [-7.566, -1.457, 7.114], [-10.088, 2.91, 7.114], [-13.564, -0.074, 7.987], [-8.52, -0.074, 7.987], [-3.477, -0.074, 7.987], [-5.765, 1.392, 7.987], [-8.286, -2.975, 7.987], [-10.808, 1.392, 7.987], [-10.935, -1.322, 7.987], [-5.892, -1.322, 7.987], [-8.414, 3.046, 7.987], [-7.565, 1.456, 8.915], [-2.522, 1.456, 8.915], [-5.043, -2.912, 8.915], [-10.101, 0.008, 9.47], [-5.032, 0.008, 9.471], [-0.001, -0.014, 9.47], [-9.135, 1.524, 10.442], [-4.068, 1.541, 10.444], [-6.607, -2.824, 10.409], [-6.862, 0.058, 10.409], [-1.798, 0.062, 10.445], [-11.911, 0.073, 10.444], [-6.719, 2.75, 10.444], [-9.23, -1.604, 10.409], [-4.201, -1.589, 10.444], [-5.045, 2.911, 11.319], [-7.567, -1.457, 11.207], [-10.087, 2.909, 11.3], [-7.556, 1.45, 11.795], [-2.525, 1.464, 11.796], [-12.618, 1.449, 11.796], [-11.023, -1.554, 12.622], [-6.027, -1.535, 12.666], [-8.537, 2.735, 12.643], [-13.318, -0.036, 12.62], [-8.268, -0.089, 12.662], [-3.149, -0.026, 12.647], [-5.921, 1.585, 12.619], [-8.402, -2.753, 12.662], [-11.014, 1.653, 12.645], [-10.138, 0.059, 13.195], [-4.968, 0.014, 13.199], [-7.593, 4.289, 13.191], [-7.572, -1.465, 14.47], [-10.738, -1.303, 15.99], [-13.8, 0.014, 16.026], [-13.357, -3.267, 16.03], [-17.048, 0.202, 15.989], [-16.483, -2.954, 16.036], [-11.929, 2.517, 16.002], [-13.742, 1.733, 18.645], [-9.322, -2.128, 18.651], [-12.641, -1.482, 18.692], [-19.119, -0.183, 18.691], [-15.833, -0.875, 18.71], [-14.866, -4.01, 18.673], [-10.54, 0.974, 18.71], [-13.407, 3.399, 21.334], [-9.084, -0.345, 21.334], [-12.326, 0.279, 21.334], [-11.246, -2.841, 21.334], [-15.568, 0.903, 21.334], [-14.488, -2.217, 21.334], [-17.73, -1.593, 21.334], [-15.243, 2.593, 24.033], [-10.92, -1.151, 24.033], [-14.162, -0.527, 24.033], [-13.082, -3.646, 24.033], [-17.405, 0.097, 24.033], [-16.324, -3.022, 24.033], [-12.001, 1.969, 24.033]]}, "structure_relaxed_by_DFT": {"cell_angstrom": [[-7.565, 4.368, 0.0], [-7.565, -4.368, 0.0], [0.0, 0.0, 29.533]], "elements": ["Mg", "Mg", "Mg", "O", "O", "O", "O", "O", "O", "O", "O", "O", "Ti", "Ti", "Ti", "Ti", "Ti", "Ti", "O", "O", "O", "O", "O", "O", "O", "O", "O", "Mg", "Mg", "Mg", "Mg", "Mg", "Mg", "O", "O", "O", "O", "O", "O", "O", "O", "O", "Ti", "Ti", "Ti", "Ti", "Ti", "Ti", "O", "O", "O", "O", "O", "O", "O", "O", "O", "Mg", "Mg", "Mg", "In", "In", "In", "In", "In", "In", "In", "In", "In", "In", "In", "In", "In", "In", "In", "In", "In", "In", "In", "In", "In", "In", "In", "In", "In", "In", "In", "In"], "positions_angstrom": [[-7.568, 1.453, 5.5], [-2.524, 1.453, 5.5], [-12.611, 1.453, 5.5], [-6.596, 3.042, 5.79], [-9.117, -1.325, 5.79], [-4.074, -1.325, 5.79], [-4.386, 1.501, 5.789], [-6.908, -2.867, 5.789], [-9.43, 1.501, 5.789], [-11.72, -0.183, 5.789], [-6.676, -0.183, 5.789], [-1.633, -0.183, 5.789], [-10.088, -0.002, 6.62], [-5.045, -0.002, 6.62], [-7.567, 4.366, 6.62], [-5.045, 2.91, 7.114], [-7.566, -1.457, 7.114], [-10.088, 2.91, 7.114], [-13.564, -0.074, 7.987], [-8.52, -0.074, 7.987], [-3.477, -0.074, 7.987], [-5.765, 1.392, 7.987], [-8.286, -2.975, 7.987], [-10.808, 1.392, 7.987], [-10.935, -1.322, 7.987], [-5.892, -1.322, 7.987], [-8.414, 3.046, 7.987], [-7.565, 1.456, 8.915], [-2.522, 1.456, 8.915], [-5.043, -2.912, 8.915], [-10.099, 0.003, 9.482], [-5.035, 0.005, 9.483], [-0.001, -0.013, 9.482], [-9.134, 1.528, 10.424], [-4.07, 1.543, 10.419], [-6.606, -2.821, 10.393], [-6.867, 0.055, 10.394], [-1.806, 0.059, 10.425], [-11.914, 0.07, 10.418], [-6.718, 2.748, 10.417], [-9.229, -1.608, 10.394], [-4.198, -1.595, 10.425], [-5.048, 2.911, 11.308], [-7.568, -1.46, 11.213], [-10.088, 2.909, 11.298], [-7.56, 1.451, 11.781], [-2.532, 1.461, 11.78], [-12.614, 1.446, 11.78], [-11.027, -1.551, 12.593], [-6.03, -1.55, 12.649], [-8.537, 2.749, 12.622], [-13.322, -0.041, 12.588], [-8.256, -0.083, 12.65], [-3.17, -0.032, 12.625], [-5.92, 1.588, 12.59], [-8.416, -2.749, 12.645], [-11.005, 1.639, 12.626], [-10.126, 0.046, 13.197], [-4.99, 0.011, 13.198], [-7.591, 4.301, 13.189], [-7.573, -1.478, 14.5], [-10.816, -1.166, 15.921], [-13.928, -0.155, 15.952], [-13.246, -3.369, 15.98], [-17.274, 0.285, 15.824], [-16.326, -2.802, 15.872], [-11.909, 2.238, 15.816], [-13.802, 1.629, 18.433], [-9.366, -2.235, 18.442], [-12.691, -1.574, 18.535], [-19.163, -0.326, 18.476], [-15.916, -0.968, 18.479], [-14.912, -4.167, 18.437], [-10.539, 0.884, 18.476], [-13.366, 3.475, 21.073], [-9.043, -0.269, 21.073], [-12.285, 0.355, 21.073], [-11.204, -2.764, 21.073], [-15.527, 0.979, 21.073], [-14.446, -2.141, 21.073], [-17.689, -1.517, 21.073], [-15.202, 2.669, 23.772], [-10.879, -1.074, 23.772], [-14.121, -0.45, 23.772], [-13.041, -3.57, 23.772], [-17.363, 0.173, 23.772], [-16.283, -2.946, 23.772], [-11.96, 2.045, 23.772]]}, "notes_on_the_results": {"warnings": ["The first layer has been pulled out of shape. For 1 of its 7 In, the nearest atom of the film's other layers is 4.29 Å away, against 3.20 Å as it was laid. Parting the film just behind that layer wasn't calculated.", "The ceramic's top, from which the height is taken, is at its highest Mg, and 0.30 Å above the bare face's. Of the atoms in its outer 1 Å, 3 of 3 Mg have risen by 0.29 to 0.30 Å. The rest have kept their heights within 0.1 Å.", "In every placing that PET-MAD tried, some atom left its layer, so this interface is not abrupt."]}, "run_times": ["search of a film's placings with PET-MAD (88 atoms): 61 s on 16 vCPUs (Intel Xeon).", "r²SCAN+rVV10 relaxation of a slab, 5 runs (28 to 88 atoms): 50 to 379 s each on 16 vCPUs (AMD EPYC).", "r²SCAN+rVV10 levels of a slab (88 atoms): 75 s on 16 vCPUs (AMD EPYC)."]}